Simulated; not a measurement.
{"material": "amorphous SiO₂/largely crystalline HfO₂ with an oxide layer of 50% Ce and 50% Sr", "family": "dipole layers between amorphous silica and largely crystalline hafnia", "design": {"dopant": "Sr", "codopant": "Ce", "share": 50}, "added_cations_1e14_per_cm2": {"Ce": 3.63, "Sr": 3.63}, "method": "Learned potentials made this structure. NEP89 quenched the two films, and PET-MAD relaxed them, and then, with every mass set to 25 u, melted the middle of the stack at 5000 K, held it at 3200 K for 4.5 ps, cooled it to 1400 K in 9 ps and then to 100 K, and relaxed it. r²SCAN at 500 eV (PAW, Γ point, dipole correction) then relaxed it for up to 12 steps, towards 0.12 eV/Å. Atoms tagged 0 stayed where the potentials put them, and those tagged 2 moved as one body. The undoped stacks' and crystalline oxides' values were calculated beforehand in the DFT code, with the same PAW files. A threshold shift is the vacuum step of a blank, which is the same stack with a layer of HfO₂, less this stack's.", "check_against_measurements": "This method missed its check: for six elements, differences between mean shifts were 0.32 V off, where 0.25 was allowed and predicting no change gives 0.44. That supports a large change's direction, and not its size. The other quantities are unchecked. No measured shift was compared for Ce. Measured with Sr alone, in other stacks: the most negative of five caps of unknown dose (Kirsch et al., Applied Physics Letters, 2008), whose shifts were 0.25 to 0.6 V in size (Sivasubramani et al., VLSI Symposium 2007).", "limits": "There is no silicon channel, gate metal or fixed charge, and the layer was put at the interface by hand. The potentials have no explicit long-range electrostatics. PET-MAD's energies favour large dipoles more than r²SCAN's do, so it probably exaggerates differences between layers. The slab's free faces can set its gap. The melt's height is fixed by an assumed volume for each oxide, which the added thickness mostly repeats.", "note": "This is one small glass. Its step scatters from glass to glass by 0.6 to 1.2 V, depending on the layer, so only the mean of many is a prediction. A state's shares are as the DFT code divides it among the atoms, and another division would give other shares.", "zero_of_the_shifts": "The blank only adds HfO₂ to HfO₂, which should shift nothing, yet its vacuum step lies 0.26 ± 0.05 V from that of the stack with no layer, for an unknown cause. So the zero of these shifts is unsure by about that much, and those from the blank were mostly more negative than the measured ones.", "threshold_shift_of_all_cells_V": {"mean": -0.709, "standard_error": 0.071, "cells": 123, "mean_from_the_stack_with_no_layer": -0.44}, "r2SCAN": {"vacuum_step_hafnia_less_silica_eV": 0.329, "slab_gap_eV": 1.215, "highest_filled_state_shares": {"O": 0.95, "Si": 0.0, "Hf": 0.05, "Ce": 0.0, "Sr": 0.0}, "lowest_empty_state_shares": {"O": 0.04, "Si": 0.0, "Hf": 0.0, "Ce": 0.96, "Sr": 0.0}, "threshold_shift_V": -1.747, "largest_force_left_eV_per_angstrom": 0.092, "dopants": {"Ce": {"effective_coordination_number": 4.87, "oxygen_bond_angstrom": 2.208, "share_of_its_oxygens_on_Si": 0.56, "share_of_its_oxygens_on_Hf": 0.56}, "Sr": {"effective_coordination_number": 6.39, "oxygen_bond_angstrom": 2.584, "share_of_its_oxygens_on_Si": 0.44, "share_of_its_oxygens_on_Hf": 0.72}}, "Si_O_Si_bridges": 37, "oxygens_on_one_Si": 22, "O_O_bonds": 0}, "structure_from_the_learned_potentials": {"cell_angstrom": [10.5, 10.5, 29.0], "elements": "O O O O O O Si O O O O O Si Si O O Si O O Si O O Si Si O O O Si O Si Si O O O O O Si O O O Si O O Si Si Si O Si Si Si Si Si O O Si Si O O O O O Si O O Si O O O O O O O Hf O Hf Hf O Hf Hf Hf O Hf O O O O O O O Hf Hf O Hf Hf O O O O Hf O O O Hf O O O O Hf O O O O O Hf O O O Hf Hf Hf O Hf O O O Hf Hf O O O O O O O O O O Hf Hf O O O Hf O Ce Ce O O Sr O O Ce O Sr O O O O Sr O O O Ce Sr", "tags": "11011101000011110100001111110101011001101010001011111001111110011000000121112121222212212121211121221121211211122111211112222122112212222121112211111111111111111111", "positions_angstrom": [[9.563, 9.73, 17.182], [0.733, 3.681, 13.669], [5.738, 10.232, 6.163], [2.807, 5.962, 12.347], [8.212, 2.603, 13.95], [3.448, 10.434, 10.609], [6.43, 6.566, 7.391], [9.135, 8.239, 14.812], [1.25, 0.537, 7.276], [0.655, 1.933, 5.156], [3.642, 8.702, 6.601], [6.142, 5.999, 8.913], [2.971, 4.614, 11.414], [4.761, 6.284, 9.818], [10.05, 1.306, 9.054], [0.906, 9.589, 11.21], [0.728, 7.141, 7.792], [2.332, 1.89, 9.243], [9.621, 7.134, 5.246], [8.644, 1.46, 8.13], [10.139, 5.967, 7.55], [3.02, 0.403, 5.483], [1.686, 6.932, 13.042], [8.761, 1.132, 14.479], [7.584, 0.692, 15.468], [7.668, 0.575, 10.692], [2.893, 1.33, 14.468], [7.609, 7.96, 14.349], [0.461, 9.756, 5.05], [1.385, 4.56, 14.881], [0.999, 1.764, 8.313], [3.735, 5.025, 10.028], [2.16, 6.698, 7.14], [0.825, 7.458, 9.392], [5.201, 1.744, 9.879], [4.944, 6.432, 6.677], [1.363, 0.512, 5.66], [7.65, 2.439, 8.984], [9.434, 3.372, 11.74], [7.773, 0.113, 7.904], [3.758, 1.018, 9.488], [8.379, 9.39, 5.734], [3.905, 3.616, 12.245], [7.14, 9.61, 6.791], [4.124, 10.233, 6.541], [3.674, 7.267, 7.312], [1.48, 4.004, 11.158], [10.28, 2.947, 6.14], [0.238, 8.159, 10.745], [6.572, 0.938, 16.705], [8.024, 3.531, 12.565], [6.781, 1.897, 10.286], [0.476, 7.112, 11.966], [0.056, 8.493, 7.197], [9.87, 8.713, 5.744], [0.51, 3.161, 12.161], [9.018, 0.242, 13.152], [9.233, 8.794, 10.62], [5.482, 4.123, 14.967], [10.481, 1.572, 18.006], [6.858, 2.876, 11.594], [9.252, 5.818, 6.193], [8.962, 2.128, 6.679], [5.228, 6.928, 11.164], [10.482, 0.508, 16.818], [9.746, 4.379, 5.55], [3.961, 7.389, 8.907], [6.796, 8.162, 7.454], [7.65, 5.815, 6.599], [4.055, 0.388, 8.034], [0.745, 3.134, 7.456], [7.331, 6.497, 15.133], [5.18, 6.693, 22.419], [5.59, 9.533, 20.092], [3.427, 9.592, 19.879], [10.305, 8.314, 19.858], [5.179, 2.809, 23.893], [6.894, 7.929, 19.889], [3.429, 4.105, 23.523], [0.379, 5.137, 18.09], [1.68, 2.809, 23.895], [6.931, 9.356, 23.52], [10.43, 0.326, 22.134], [6.929, 2.855, 21.938], [4.268, 4.395, 19.309], [5.182, 8.061, 23.89], [5.179, 0.001, 23.945], [7.137, 1.917, 17.89], [3.428, 2.854, 21.938], [5.281, 8.294, 16.774], [3.43, 9.355, 23.52], [8.576, 1.581, 20.301], [6.927, 4.105, 23.523], [10.433, 2.486, 19.748], [3.726, 8.069, 18.604], [9.492, 4.142, 19.165], [3.43, 0.327, 22.131], [7.533, 4.886, 13.166], [8.678, 6.691, 22.421], [10.433, 8.106, 21.934], [4.42, 6.668, 16.02], [0.131, 7.258, 18.133], [10.43, 9.353, 23.522], [3.469, 0.578, 18.598], [3.431, 5.578, 22.134], [1.446, 9.369, 19.872], [2.959, 4.277, 15.044], [1.679, 6.691, 22.418], [0.725, 1.556, 11.962], [6.638, 8.76, 15.411], [2.364, 8.326, 13.495], [8.68, 8.06, 23.891], [8.679, 0.002, 23.95], [6.91, 0.581, 19.531], [1.583, 6.639, 20.307], [5.274, 6.665, 20.335], [10.43, 2.853, 21.941], [9.672, 0.263, 11.321], [3.235, 0.88, 16.506], [3.298, 2.6, 19.444], [1.213, 6.173, 14.423], [5.181, 1.442, 22.42], [3.431, 8.104, 21.936], [1.679, 5.251, 23.946], [5.179, 5.251, 23.947], [4.174, 4.663, 16.711], [1.679, 1.441, 22.422], [8.681, 2.81, 23.895], [6.736, 7.431, 17.968], [8.955, 5.619, 17.033], [8.676, 5.251, 23.949], [6.928, 5.577, 22.133], [1.526, 3.801, 19.228], [6.933, 8.106, 21.935], [1.679, 8.06, 23.889], [6.932, 0.329, 22.132], [1.68, 0.0, 23.948], [3.362, 6.197, 19.517], [10.428, 4.105, 23.524], [2.56, 5.741, 17.692], [3.882, 9.529, 16.148], [8.648, 6.88, 20.315], [8.682, 1.442, 22.424], [10.427, 5.577, 22.135], [7.563, 4.512, 15.793], [8.707, 7.788, 16.895], [5.302, 1.719, 20.22], [5.224, 1.441, 15.957], [5.329, 6.148, 13.416], [4.733, 0.597, 12.794], [6.306, 10.146, 17.659], [2.734, 10.415, 12.666], [8.406, 9.359, 19.63], [6.895, 4.089, 19.66], [0.573, 4.369, 16.247], [10.062, 1.255, 15.406], [6.145, 4.618, 17.324], [1.738, 1.579, 20.378], [2.036, 7.938, 16.298], [3.386, 2.811, 17.378], [1.458, 10.423, 16.537], [7.065, 7.992, 12.889], [4.748, 2.408, 13.843], [6.755, 8.722, 10.764]]}, "structure_after_r2SCAN": {"cell_angstrom": [10.5, 10.5, 29.0], "elements": "O O O O O O Si O O O O O Si Si O O Si O O Si O O Si Si O O O Si O Si Si O O O O O Si O O O Si O O Si Si Si O Si Si Si Si Si O O Si Si O O O O O Si O O Si O O O O O O O Hf O Hf Hf O Hf Hf Hf O Hf O O O O O O O Hf Hf O Hf Hf O O O O Hf O O O Hf O O O O Hf O O O O O Hf O O O Hf Hf Hf O Hf O O O Hf Hf O O O O O O O O O O Hf Hf O O O Hf O Ce Ce O O Sr O O Ce O Sr O O O O Sr O O O Ce Sr", "tags": "11011101000011110100001111110101011001101010001011111001111110011000000121112121222212212121211121221121211211122111211112222122112212222121112211111111111111111111", "positions_angstrom": [[9.632, 9.713, 17.129], [0.812, 3.597, 13.575], [5.738, 10.232, 6.163], [2.777, 5.914, 12.249], [8.263, 2.545, 13.865], [3.432, 10.402, 10.568], [6.43, 6.566, 7.391], [9.168, 8.212, 14.684], [1.25, 0.537, 7.276], [0.655, 1.933, 5.156], [3.642, 8.702, 6.601], [6.142, 5.999, 8.913], [2.977, 4.566, 11.331], [4.758, 6.278, 9.809], [10.05, 1.298, 9.044], [0.906, 9.529, 11.212], [0.728, 7.141, 7.792], [2.338, 1.89, 9.226], [9.621, 7.134, 5.246], [8.644, 1.46, 8.13], [10.139, 5.967, 7.55], [3.02, 0.403, 5.483], [1.664, 6.861, 12.985], [8.8, 1.076, 14.4], [7.613, 0.647, 15.37], [7.683, 0.592, 10.651], [2.921, 1.306, 14.37], [7.638, 7.907, 14.254], [0.461, 9.756, 5.05], [1.471, 4.469, 14.797], [0.999, 1.764, 8.313], [3.753, 4.998, 9.956], [2.16, 6.698, 7.14], [0.824, 7.44, 9.387], [5.204, 1.732, 9.871], [4.944, 6.432, 6.677], [1.363, 0.512, 5.66], [7.643, 2.454, 8.952], [9.481, 3.242, 11.65], [7.773, 0.113, 7.904], [3.755, 1.01, 9.485], [8.379, 9.39, 5.734], [3.911, 3.564, 12.15], [7.14, 9.61, 6.791], [4.124, 10.233, 6.541], [3.674, 7.267, 7.312], [1.493, 3.946, 11.046], [10.28, 2.947, 6.14], [0.209, 8.124, 10.738], [6.608, 0.898, 16.608], [8.094, 3.483, 12.498], [6.786, 1.903, 10.258], [0.423, 7.057, 11.946], [0.056, 8.493, 7.197], [9.87, 8.713, 5.744], [0.569, 3.081, 12.072], [9.052, 0.188, 13.076], [9.22, 8.786, 10.561], [5.581, 4.025, 14.857], [10.586, 1.564, 17.882], [6.873, 2.889, 11.555], [9.252, 5.818, 6.193], [8.962, 2.128, 6.679], [5.187, 6.936, 11.158], [10.547, 0.474, 16.724], [9.746, 4.379, 5.55], [3.961, 7.389, 8.907], [6.796, 8.162, 7.454], [7.65, 5.815, 6.599], [4.055, 0.388, 8.034], [0.745, 3.134, 7.456], [7.351, 6.45, 15.028], [5.24, 6.698, 22.277], [5.64, 9.529, 19.981], [3.488, 9.57, 19.789], [10.349, 8.331, 19.722], [5.24, 2.814, 23.75], [6.945, 7.923, 19.762], [3.49, 4.11, 23.38], [0.468, 5.119, 17.958], [1.74, 2.814, 23.752], [6.991, 9.361, 23.378], [10.49, 0.331, 21.992], [6.99, 2.86, 21.796], [4.326, 4.396, 19.048], [5.242, 8.066, 23.748], [5.24, 0.006, 23.802], [7.192, 1.888, 17.762], [3.488, 2.859, 21.795], [5.327, 8.254, 16.676], [3.49, 9.36, 23.378], [8.643, 1.588, 20.155], [6.988, 4.11, 23.38], [10.507, 2.489, 19.622], [3.791, 8.058, 18.475], [9.555, 4.132, 19.002], [3.49, 0.332, 21.988], [7.696, 4.87, 13.093], [8.738, 6.696, 22.278], [10.494, 8.111, 21.791], [4.508, 6.61, 15.926], [0.187, 7.25, 18.007], [10.49, 9.358, 23.379], [3.523, 0.54, 18.478], [3.491, 5.583, 21.991], [1.508, 9.354, 19.754], [3.06, 4.244, 14.927], [1.74, 6.696, 22.276], [0.804, 1.484, 11.876], [6.678, 8.729, 15.3], [2.352, 8.245, 13.451], [8.74, 8.065, 23.749], [8.74, 0.007, 23.807], [6.976, 0.572, 19.423], [1.651, 6.63, 20.164], [5.337, 6.647, 20.188], [10.491, 2.858, 21.798], [9.703, 0.241, 11.257], [3.28, 0.819, 16.425], [3.374, 2.57, 19.312], [1.223, 6.075, 14.356], [5.241, 1.447, 22.277], [3.491, 8.109, 21.793], [1.74, 5.256, 23.803], [5.24, 5.256, 23.804], [4.248, 4.615, 16.658], [1.74, 1.446, 22.279], [8.741, 2.815, 23.752], [6.821, 7.412, 17.832], [9.115, 5.606, 16.821], [8.736, 5.256, 23.806], [6.989, 5.582, 21.99], [1.601, 3.798, 19.11], [6.994, 8.111, 21.792], [1.74, 8.065, 23.747], [6.992, 0.334, 21.99], [1.741, 0.006, 23.805], [3.422, 6.193, 19.386], [10.489, 4.11, 23.382], [2.61, 5.739, 17.552], [3.936, 9.484, 16.008], [8.702, 6.88, 20.159], [8.742, 1.448, 22.281], [10.488, 5.582, 21.992], [7.683, 4.469, 15.678], [8.773, 7.766, 16.783], [5.341, 1.731, 20.071], [5.259, 1.392, 15.859], [5.36, 6.073, 13.381], [4.741, 0.476, 12.75], [6.34, 10.106, 17.554], [2.758, 10.345, 12.659], [8.441, 9.368, 19.52], [6.987, 4.098, 19.537], [0.688, 4.225, 16.165], [10.105, 1.21, 15.311], [6.245, 4.58, 17.194], [1.811, 1.568, 20.232], [2.094, 7.888, 16.211], [3.434, 2.759, 17.236], [1.507, 10.365, 16.398], [7.077, 7.926, 12.802], [4.775, 2.372, 13.78], [6.678, 8.785, 10.772]]}, "run_times": ["melt and quench of 2 cells with the learned potential PET-MAD, 64 runs (164 atoms): 2,319 to 6,924 s each on 4 vCPUs (AMD EPYC, Intel Xeon).", "r²SCAN relaxation, 128 runs (164 atoms): 512 to 8,379 s each on 16 vCPUs (AMD EPYC, Intel Xeon).", "HSE06 single point, 4 runs (164 atoms): 915 to 1,430 s each on 16 vCPUs (Intel Xeon)."]}